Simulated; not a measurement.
{"material": "amorphous Si₉₅B₅ oxide", "family": "silicate glasses and oxynitrides", "design": {"base": "Si", "second": "B", "second_percent": 5, "third": null, "third_percent": 0, "fourth": null, "fourth_percent": 0, "nitrogen": 0}, "nominal_atomic_percent": {"B": 1.68, "O": 66.39, "Si": 31.93}, "method": "One cell of this glass, which learned potentials quenched from the melt and DFT then relaxed. One cell's values scatter about the glass's. Springs kept the hot anions from pairing. So fast a quench leaves more disorder than a real glass has, and the composition may really crystallise or unmix. VASP then calculated the cells in r²SCAN+rVV10 at one k-point, without spin. A cell counts as relaxed if no force is over 0.15 eV/Å. A learned potential proposes how the ions follow a strain or a field, and directions in which it slides are pinned. That can leave one cell's modulus a fifth too high. The moduli are Voigt's averages, an upper bound. Neighbours are counted within 1.32 times the cation's usual distance to its three nearest anions, and their means are over the cations. The mean bond length averages each kind of bond's median. The formation energy is from the elements' crystals and molecules, whose runs had their own cutoff and k-meshes, with no correction. The electrons' responses are plain r²SCAN's. The spectrum is of independent electrons on a finer mesh, with the empty bands raised by HSE06's shift. Tauc's line is fitted where α is 30,000 to 200,000 per cm, and no gap is given where it ends well below the cells' lowest transitions. The index is at 633 nm, from ε∞ in a finite field, with that spectrum's dispersion.", "check_against_measurements": {"summary": "Against measurements on dense films and bulk glasses of oxides and oxynitrides, this method's mean error, and its root-mean-square error in a change, were: density 1% low and 5% (45 cases); Young's modulus 18% low and 21% (29 cases); index 1% high and 3% (34 cases); dielectric constant κ 3% low and 37% (76 cases); Tauc gap 13% low and 23% (31 cases, and 1 with no value). Over amorphous materials of all sorts, they were 1% high and 2% for 50 bond lengths, and 1% high and 13% for 53 coordination numbers. No formation energy or thermal conductivity was compared.", "properties": {"density": {"bar": "met", "least_change_taken_as_resolved": "12%"}, "Young's modulus": {"bar": "missed, with an error in a change of 21% (23% among films), against a bar of 11% and 64% for predicting no change", "least_change_taken_as_resolved": "26%"}, "refractive index": {"bar": "missed, with an error in a change of 4.1% among films, against a bar of 3.5% and 19% for predicting no change", "least_change_taken_as_resolved": "7%"}, "dielectric constant κ": {"bar": "missed, with an error in a change of 37% (45% among films), against a bar of 15% and 90% for predicting no change", "least_change_taken_as_resolved": "57%"}, "Tauc gap": {"bar": "missed, with an error in a change of 23%, against a bar of 9% and 39% for predicting no change", "least_change_taken_as_resolved": "26%"}, "mean bond length": {"bar": "missed, with an error in a change of 2.7% among films, against a bar of 2% and 22% for predicting no change", "least_change_taken_as_resolved": "4%"}, "mean coordination number": {"bar": "missed, with an error in a change of 13% (15% among films), against a bar of 10% and 69% for predicting no change", "least_change_taken_as_resolved": "17%"}}}, "atoms_in_the_cell": {"B": 2, "O": 67, "Si": 32}, "density_g_per_cm3": 2.143, "youngs_modulus_gpa": 54.402, "mean_coordination": 3.941, "mean_bond_length_angstrom": 1.611, "formation_energy_ev_per_atom": -2.932, "static_dielectric_constant": 3.557, "refractive_index": 1.447, "tauc_gap_ev": 8.245, "bulk_modulus_gpa": 29.521, "shear_modulus_gpa": 22.803, "electronic_dielectric_constant": 2.074, "hse06_gap_between_levels_at_gamma_ev": 7.124, "failures": [], "structure_from_the_learned_potential": {"cubic_cell_side_angstrom": 11.579, "positions_angstrom": {"B": [[1.044, 2.968, 4.245], [3.524, 10.915, 0.078]], "O": [[5.602, 7.423, 10.011], [1.587, 4.971, 10.362], [5.337, 6.929, 7.349], [1.905, 5.904, 3.834], [5.578, 5.02, 9.198], [9.873, 5.22, 0.103], [10.767, 7.705, 11.532], [8.443, 5.145, 2.168], [3.58, 0.969, 4.201], [2.201, 10.578, 3.033], [6.838, 0.99, 6.968], [2.384, 0.079, 0.258], [6.165, 5.493, 5.324], [6.608, 0.439, 0.387], [5.662, 3.371, 6.641], [1.207, 8.863, 1.329], [2.199, 3.103, 3.534], [1.811, 7.54, 10.821], [0.254, 8.836, 5.543], [7.763, 2.976, 3.382], [10.199, 2.509, 9.315], [6.097, 2.481, 8.961], [6.732, 11.456, 9.336], [8.234, 3.185, 7.561], [10.521, 2.186, 6.746], [3.589, 5.08, 5.835], [8.821, 1.055, 10.928], [6.659, 9.524, 11.078], [1.216, 6.378, 6.26], [7.538, 7.758, 6.323], [4.721, 3.374, 4.274], [11.28, 5.459, 2.208], [9.671, 6.43, 9.431], [0.747, 1.783, 4.84], [5.442, 3.167, 11.28], [3.437, 4.439, 0.538], [4.196, 10.072, 4.65], [10.984, 6.592, 4.459], [10.99, 11.34, 5.821], [8.696, 0.903, 2.01], [3.175, 7.68, 5.367], [4.215, 2.371, 1.982], [9.776, 1.538, 4.307], [1.448, 0.388, 9.455], [3.471, 8.284, 2.871], [1.842, 2.527, 11.237], [0.593, 6.584, 8.734], [3.323, 6.476, 8.971], [4.498, 11.21, 10.746], [6.068, 9.824, 7.386], [10.474, 11.453, 9.207], [1.961, 10.905, 5.648], [0.668, 10.05, 7.791], [3.574, 3.454, 9.569], [0.459, 9.719, 10.437], [8.099, 7.295, 11.257], [11.398, 1.064, 11.329], [5.84, 4.451, 1.943], [7.666, 2.935, 0.831], [10.392, 7.11, 6.994], [10.513, 4.592, 7.785], [7.749, 8.32, 8.904], [10.101, 3.154, 2.116], [5.587, 7.889, 4.672], [8.359, 10.342, 7.362], [3.667, 9.826, 0.874], [0.176, 4.018, 4.366]], "Si": [[4.133, 8.491, 4.349], [0.573, 10.283, 6.19], [9.842, 3.125, 7.858], [9.6, 6.684, 11.015], [0.629, 8.455, 11.439], [6.963, 11.171, 7.761], [9.948, 4.725, 1.646], [4.734, 3.619, 1.075], [2.612, 3.849, 10.825], [11.49, 7.288, 5.829], [7.364, 3.93, 2.109], [1.408, 1.019, 10.964], [5.031, 4.337, 5.52], [7.03, 8.131, 10.342], [7.494, 8.934, 7.437], [3.669, 2.416, 3.513], [10.226, 1.146, 10.191], [0.366, 10.754, 9.196], [1.868, 6.409, 9.682], [5.186, 3.541, 9.73], [2.596, 9.368, 2.013], [6.123, 11.026, 10.773], [6.146, 7.008, 5.918], [10.699, 6.128, 8.25], [10.883, 1.322, 5.451], [6.749, 2.532, 7.487], [2.952, 11.077, 4.389], [2.526, 6.209, 5.327], [9.124, 2.131, 2.986], [4.946, 6.481, 8.866], [0.328, 5.502, 3.691], [7.924, 1.333, 0.642]]}}, "structure_relaxed_by_dft": {"cubic_cell_side_angstrom": 11.557, "positions_angstrom": {"B": [[1.044, 2.955, 4.22], [3.511, 10.891, 0.073]], "O": [[5.581, 7.412, 9.99], [1.573, 4.964, 10.322], [5.339, 6.918, 7.323], [1.916, 5.892, 3.824], [5.57, 5.011, 9.162], [9.841, 5.19, 0.097], [10.741, 7.673, 11.514], [8.436, 5.156, 2.183], [3.58, 0.965, 4.19], [2.201, 10.549, 3.038], [6.848, 0.988, 6.943], [2.377, 0.086, 0.269], [6.172, 5.468, 5.302], [6.568, 0.452, 0.38], [5.654, 3.358, 6.633], [1.195, 8.834, 1.341], [2.199, 3.094, 3.506], [1.81, 7.527, 10.804], [0.275, 8.818, 5.526], [7.729, 2.99, 3.391], [10.19, 2.51, 9.302], [6.093, 2.47, 8.947], [6.723, 11.432, 9.308], [8.23, 3.186, 7.55], [10.521, 2.178, 6.74], [3.591, 5.064, 5.832], [8.787, 1.074, 10.914], [6.643, 9.513, 11.061], [1.211, 6.356, 6.247], [7.555, 7.731, 6.308], [4.718, 3.363, 4.261], [11.275, 5.441, 2.188], [9.641, 6.411, 9.409], [0.738, 1.765, 4.805], [5.438, 3.189, 11.259], [3.423, 4.455, 0.53], [4.204, 10.046, 4.645], [10.968, 6.581, 4.438], [10.974, 11.31, 5.813], [8.646, 0.908, 2.017], [3.185, 7.661, 5.369], [4.219, 2.372, 1.964], [9.734, 1.531, 4.317], [1.426, 0.392, 9.449], [3.47, 8.255, 2.869], [1.833, 2.529, 11.227], [0.586, 6.601, 8.711], [3.314, 6.468, 8.938], [4.477, 11.184, 10.707], [6.068, 9.799, 7.354], [10.434, 11.427, 9.208], [1.976, 10.885, 5.66], [0.659, 10.022, 7.789], [3.566, 3.441, 9.55], [0.448, 9.699, 10.435], [8.072, 7.272, 11.244], [11.362, 1.065, 11.327], [5.819, 4.48, 1.946], [7.637, 2.951, 0.842], [10.364, 7.108, 6.972], [10.511, 4.59, 7.761], [7.734, 8.302, 8.891], [10.07, 3.145, 2.126], [5.597, 7.857, 4.648], [8.366, 10.317, 7.348], [3.652, 9.798, 0.87], [0.183, 4.011, 4.358]], "Si": [[4.142, 8.465, 4.341], [0.584, 10.259, 6.188], [9.839, 3.125, 7.844], [9.571, 6.659, 10.995], [0.621, 8.431, 11.428], [6.964, 11.146, 7.736], [9.931, 4.714, 1.646], [4.722, 3.638, 1.073], [2.599, 3.849, 10.801], [11.469, 7.275, 5.81], [7.34, 3.953, 2.119], [1.395, 1.022, 10.961], [5.029, 4.322, 5.508], [7.01, 8.116, 10.329], [7.497, 8.909, 7.42], [3.668, 2.409, 3.493], [10.194, 1.151, 10.185], [0.349, 10.729, 9.191], [1.862, 6.406, 9.655], [5.179, 3.537, 9.706], [2.588, 9.336, 2.016], [6.102, 11.012, 10.742], [6.16, 6.984, 5.898], [10.676, 6.127, 8.229], [10.861, 1.312, 5.44], [6.749, 2.526, 7.474], [2.957, 11.052, 4.39], [2.529, 6.194, 5.322], [9.084, 2.129, 2.998], [4.936, 6.473, 8.837], [0.338, 5.491, 3.674], [7.882, 1.346, 0.646]]}}, "run_times": ["melt and quench on the learned potential PET-MAD-S 1.6, 6 runs (99 to 101 atoms): 8,815 to 9,599 s each on 4 vCPUs (AMD EPYC).", "r²SCAN+rVV10 relaxation in VASP, 6 runs (99 to 101 atoms): 222 to 418 s each on 16 vCPUs (AMD EPYC, Intel Xeon).", "r²SCAN response to a field in VASP, 4 runs (101 atoms): 760 to 2,223 s each on 16 vCPUs (AMD EPYC, Intel Xeon).", "r²SCAN response to a field in VASP (again, by damped steps, as the Born charges had missed their sum rule), 2 runs (101 atoms): 896 to 1,574 s each on 16 vCPUs (AMD EPYC, Intel Xeon).", "r²SCAN+rVV10 force constants in VASP, 4 runs (101 atoms): 462 to 653 s each on 16 vCPUs (Intel Xeon).", "r²SCAN+rVV10 elastic constants in VASP, 6 runs (99 to 101 atoms): 602 to 1,124 s each on 16 vCPUs (AMD EPYC, Intel Xeon).", "HSE06 levels in VASP, 4 runs (101 atoms): 121 to 210 s each on 16 vCPUs (AMD EPYC, Intel Xeon).", "r²SCAN optical spectrum in VASP, 4 runs (101 atoms): 443 to 631 s each on 16 vCPUs (AMD EPYC, Intel Xeon)."]}